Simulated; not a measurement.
{"formula": "La6Ru2RhAu", "space_group": "R3", "property": "Mössbauer parameters", "of": {"nucleus": "99Ru"}, "method": {"name": "r²SCAN", "program": "dft", "known_error": "In our tests its isomer shifts missed 11 measured ones by 0.06 mm/s on average, of a range of 1.9."}, "notes": ["The parameters are for atoms at rest. Velocities are for the γ ray of 89.4 keV. The coupling is eQVzz, for the excited level's tabulated quadrupole moment Q of +231 mb (Stone, IAEA, INDC(NDS)-0833, 2021). A site's number counts its element's sites in the structure's order.", "The isomer shift is against Ru metal, from the density at the nucleus by a straight line that is fitted to the measured shifts of 11 sites. Four of those are complex ions, which we calculated in salts of our own choice. We haven't compared this nucleus's calculated couplings with measured ones.", "Spin–orbit coupling is left out, which can move the gradients at and beside Au. In our tests it moved some heavy elements' by next to nothing, and Bi's in Bi₂Se₃ by over half."], "structure": {"cell": {"a": 7.255, "c": 19.883}, "sites": [["La", "9b", 0.0041, 0.6446, 0], ["La", "9b", 0.0171, 0.3433, 0.505], ["Ru", "3a", 0, 0, 0.2491], ["Ru", "3a", 0, 0, 0.7532], ["Rh", "3a", 0, 0, 0.587], ["Au", "3a", 0, 0, 0.0848]], "relaxed_in": "r²SCAN", "starting_structure": "a calculated one from the Alexandria database"}, "values": {"sites": {"Ru1": {"isomer_shift_mm_per_s": 0.24, "quadrupole_coupling_mm_per_s": -0.27, "Vzz_1e21_V_per_m2": -3.45, "asymmetry": 0, "Vzz_axis": "along c"}, "Ru2": {"isomer_shift_mm_per_s": 0.18, "quadrupole_coupling_mm_per_s": -0.16, "Vzz_1e21_V_per_m2": -2.08, "asymmetry": 0, "Vzz_axis": "along c"}}, "mean_isomer_shift_mm_per_s": 0.21}, "ground_state": {"method": "r²SCAN", "program": "dft", "energy_above_hull_meV_per_atom": 81, "magnetic_order": "none"}, "notes_on_the_results": {"notes": ["By Löwdin's projections, Ru1's d orbitals hold 7.60 electrons, and dxy + dx²−y² − (dxz + dyz)/2 − dz² is +0.02, with z along the axis of Vzz; Ru2's d orbitals hold 7.59 electrons, and dxy + dx²−y² − (dxz + dyz)/2 − dz² is +0.06, with z along the axis of Vzz. These counts move charge from anions to cations, so they compare only between sites with like neighbours, and to about 0.03 electron. A positive imbalance makes Vzz more positive, but uneven p orbitals, which aren't counted, often outweigh it."]}, "run_times": {"this_property": ["r²SCAN single point with electric field gradients, 2 runs (10 atoms): 33 s (9×9×9 k-mesh) and 49 s (12×12×12 k-mesh) on 16 vCPUs (AMD EPYC).", "r²SCAN single point (10 atoms, 7×7×7 k-mesh): 23 s on 16 vCPUs (AMD EPYC).", "Together these used 28 vCPU-minutes."]}}